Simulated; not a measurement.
{"property": "XPS core-level shifts at a defect", "host": "α-Al₂O₃", "formula": "Al2O3", "space_group": "R-3c", "defect": "Mg on a site of Al next to an interstitial Cu", "symbol": "Mg_Al–Cu_i(0)", "charge": 0, "series": ["Core-level shifts of Mg in α-Al₂O₃", "Core-level shifts of Cu in α-Al₂O₃", "Core-level shifts of the host's atoms around a guest on a site of Al next to an interstitial Cu in α-Al₂O₃"], "method": "Every value is calculated by DFT, and not measured, in the plane-wave PAW program VASP 6.6.1. The cell has 190 sites, on a lattice from r²SCAN in our DFT code, with one mean-value k-point, a cutoff of 410 eV, a finer grid for the density than usual and the PAW files Al_GW, Cu, Mg_GW and O. The start is the lowest state of this charge in an earlier search of many sites, shapes and spins, in r²SCAN and HSE06. Its relaxation is in the meta-GGA r²SCAN, as a closed shell. That state's bonds, charges and core levels are used to choose at most three atoms, within 5.5 Å of the defect. On that structure, r²SCAN, the screened hybrid HSE06 and the GGA PBEsol give each one's binding energy as the difference of two total energies (ΔSCF), without and with a whole core hole. Its electron leaves the cell, the valence electrons relax, and the atoms and the other core electrons are held. The hole has no spin, and there is no spin–orbit coupling. Such an energy holds a constant of the PAW file, so only its shift is given, from a reference in the same supercell. Our own code aligns each cell with the perfect one by its far atoms' core levels, and takes out the potential of a charged defect's images, as Kumagai and Oba's point charges (Phys. Rev. B 89, 195205) in the crystal's calculated static permittivity. Bader charges are from critic2, with the smooth valence density summed in the whole density's basins, so they can differ from all-electron ones. The warm-ups start from neutral atoms' density, which in a charged cell draws a harmless warning from VASP's mixer (BRMIX).", "definitions": "A positive shift is to a higher binding energy. It's that between two peaks of one sample, with one Fermi level, in the limit of few defects. A defect that moves the Fermi level also moves all the peaks together, which isn't counted. A charged defect's own potential is counted, with no screening by free carriers or by a nearby defect of the other sign. The initial-state part is from the Kohn–Sham core level in the ground state, and the screening part is the rest, which is negative where the electrons screen the hole better than at the reference. The final state is the one that an SCF with a closed shell reached, and there are no satellites, widths or intensities. Few atoms lie beside a dilute defect, so a shift doesn't show that its peak could be seen. A small v is a vacancy.", "lab_check": "This method missed its lab check, whose mark was a mean miss of 25%. On 36 shifts of a host's atom with one or two known bonds changed, r²SCAN's mean miss was 0.63 eV, or 56% of the measured shifts' mean size (59% in HSE06 and 52% in PBEsol). Of the 34 that were measured at 0.3 eV or more, it gave 33 the right sign and 1 almost no shift, but it gave the smaller shift of Si–H in silicon the wrong sign. All are lines of O, C, Si, Ge or As, so no metal's line was checked, and none was measured at a lone defect in a bulk crystal. They are of the same bond at a surface, at an interface or in a film, where its strain, screening and charge differ. Our shift was too large in 13 of the 14 where our defect was charged (mostly O–H), and too small in 15 of the 22 where it was neutral. On 6 shifts between two forms of a guest, mostly in heavily doped or implanted samples, r²SCAN's mean miss was 2.55 eV (89%), with every sign right. Most of that miss is from two shifts in SiO₂ between forms of opposite charge, which it made about 2.5 times too large.", "known_error": "In our tests in r²SCAN, a cell about twice as large moved 35 shifts at 16 charged defects by a mean 0.02 eV (1.5% of their mean size) and at most 0.08, and 12 shifts at 6 neutral ones by a mean 0.04 eV (6%) and at most 0.15, at a deep defect in silicon. A cutoff of 600 eV with harder PAW files for the light elements moved 20 shifts by a mean 0.01 eV (0.7%). Like atoms' core levels in the perfect cells differ by up to 0.04 eV, and mostly by under 0.01, so a shift of under 0.1 eV means little. Searching 61 defects again, with three times the random moves, found a lower state at 7 of their 183 stable charges (4%).", "notes": ["In our test on one pair of gas molecules, the frozen core of this PAW file for Mg made the Mg 2p shift 13% larger than all-electron ΔSCF's in PySCF."], "lines": [{"line": "Mg 2p", "atom": "Mg1", "which": "the defect's own Mg", "neighbours_in_r²SCAN": "6 O at 1.94 to 2.09 Å, 1 Cu at 2.15 Å and 1 Al at 2.48 Å", "Bader_charge_in_r²SCAN_e": 1.64, "against": "the line of Mg_Al(-1) in the same crystal", "shift_eV": {"r²SCAN": 0.47, "HSE06": 0.48, "PBEsol": 0.42}, "agreement_between_methods": "The three methods agree on the sign. They span 0.06 eV, or 13% of their mean size.", "parts_in_r²SCAN_eV": {"initial_state": 0.74, "screening": -0.27}, "alignment_and_images_included_in_r²SCAN_eV": 0.43, "reference_sites_in_r²SCAN": [{"neighbours": "6 O at 1.95 to 2.09 Å", "Bader_charge_e": 1.66}]}, {"line": "Cu 2p", "atom": "Cu2", "which": "the defect's own Cu", "neighbours_in_r²SCAN": "6 O at 2.08 Å, 1 Mg at 2.15 Å and 1 Al at 2.19 Å", "Bader_charge_in_r²SCAN_e": 0.56, "against": "the line of Cu_Al(-2) in the same crystal", "shift_eV": {"r²SCAN": 2.24, "HSE06": 2.3, "PBEsol": 2.17}, "agreement_between_methods": "The three methods agree on the sign. They span 0.13 eV, or 6% of their mean size.", "parts_in_r²SCAN_eV": {"initial_state": 1.98, "screening": 0.26}, "alignment_and_images_included_in_r²SCAN_eV": 0.75, "reference_sites_in_r²SCAN": [{"neighbours": "3 O at 1.93 Å", "Bader_charge_e": 0.68}]}, {"line": "O 1s", "atom": "O7", "which": "the O whose bonds the defect changes most, or one of several such, which is on or near a site of its own, 2.1 Å from the nearest part of the defect", "neighbours_in_r²SCAN": "3 Al at 1.84 to 1.95 Å, 1 Cu at 2.08 Å and 1 Mg at 2.09 Å", "Bader_charge_in_r²SCAN_e": -1.63, "against": "the line of O in the perfect crystal", "shift_eV": {"r²SCAN": -0.29, "HSE06": -0.27, "PBEsol": -0.26}, "agreement_between_methods": "The three methods agree on the sign. They span 0.03 eV, or 11% of their mean size.", "parts_in_r²SCAN_eV": {"initial_state": -0.04, "screening": -0.25}, "alignment_and_images_included_in_r²SCAN_eV": 0.06, "reference_sites_in_r²SCAN": [{"neighbours": "4 Al at 1.86 to 1.97 Å", "Bader_charge_e": -1.68}]}], "structure_in_r²SCAN": {"shape": "One Mg lies on a 6-fold site of Al, with 6 O at 1.94 to 2.09 Å, 1 Cu at 2.15 Å and 1 Al at 2.48 Å. One Cu lies between the sites, with 6 O at 2.08 Å, 1 Mg at 2.15 Å and 1 Al at 2.19 Å. Those two atoms are 2.15 Å apart.", "largest_force_eV_per_Å": 0.03, "triplet_above_the_closed_shell_at_this_structure_and_k_point_eV": 5.02, "nearest_and_most_shifted_atoms": {"columns": "atom, x, y and z (Å from the defect's middle), Bader charge (e), and initial-state shift (eV; Al 2p, Cu 2p, Mg 2p and O 1s) from its own site in the perfect crystal, or for one of the defect's own atoms from its reference", "rows": ["Mg1 0.000 0.000 -1.073 +1.64 +0.74", "Cu2 0.000 0.000 1.074 +0.56 +1.98", "O3 0.795 -1.301 -2.276 -1.66 -0.44", "O4 -1.524 -0.037 -2.276 -1.66 -0.44", "O5 0.730 1.339 -2.276 -1.66 -0.44", "O6 -0.982 -1.486 0.009 -1.63 -0.03", "O7 -0.796 1.594 0.009 -1.63 -0.04", "O8 1.778 -0.107 0.009 -1.63 -0.03", "O9 -1.712 0.084 2.252 -1.64 +0.37", "O10 0.784 -1.524 2.253 -1.64 +0.37", "O11 0.928 1.442 2.252 -1.64 +0.37", "Al12 0.000 0.001 3.261 +2.50 +0.28", "Al13 0.000 0.001 -3.550 +2.52 -0.05", "Al14 2.379 -1.373 -1.337 +2.52 -0.05", "Al15 -2.379 -1.373 -1.337 +2.52 -0.05", "Al16 0.000 2.747 -1.337 +2.52 -0.05", "O17 -0.749 1.263 4.395 -1.68 +0.23"]}, "references": {"Cu_Al(-2)": "One Cu lies 0.54 Å from a 6-fold site of Al, with 3 O at 1.93 Å.", "Mg_Al(-1)": "One Mg lies on a 6-fold site of Al, with 6 O at 1.95 to 2.09 Å."}, "primitive_cell_Å": ["-4.7596 0.0000 0.0000", "2.3798 -4.1219 0.0000", "-2.3798 1.3740 4.3321"], "supercell_matrix": [[-2, -3, -1], [0, 2, -1], [3, 0, -1]], "nearest_image_Å": 12.7}, "run_times": ["r²SCAN relaxation in VASP, with core levels and a triplet's single point, 3 runs (190 to 191 atoms): 496 to 979 s each on 16 vCPUs (AMD EPYC, Intel Xeon).", "r²SCAN relaxation of the perfect cell in VASP, with core levels (190 atoms): 185 s on 16 vCPUs (Intel Xeon).", "r²SCAN single point in VASP, and its Bader charges in critic2, 4 runs (190 to 191 atoms): 337 to 443 s each on 16 vCPUs (AMD EPYC, Intel Xeon).", "r²SCAN single points without a core hole and with each, in VASP, from a semilocal warm-up, 4 runs (190 to 191 atoms): 408 to 1,583 s each on 16 vCPUs (AMD EPYC, Intel Xeon).", "HSE06 single point without a core hole, in VASP, from a semilocal warm-up, 4 runs (190 to 191 atoms): 898 to 1,348 s each on 16 vCPUs (AMD EPYC, Intel Xeon).", "HSE06 single point with a core hole, in VASP, from a semilocal warm-up, 6 runs (190 to 191 atoms): 993 to 1,619 s each on 16 vCPUs (AMD EPYC, Intel Xeon).", "PBEsol single points without a core hole and with each, in VASP, from a semilocal warm-up, 4 runs (190 to 191 atoms): 241 to 790 s each on 16 vCPUs (AMD EPYC).", "PBEsol single point without a core hole, in VASP, from a semilocal warm-up (190 atoms): 137 s on 16 vCPUs (AMD EPYC)."]}